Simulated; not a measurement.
{"formula": "Ni15Al4Sn", "space_group": "P4/mmm", "property": "magnetic ground state among collinear orders", "method": {"name": "r²SCAN", "program": "dft", "known_error": "On metals of V to Ni other than oxides and halides in our tests, it told rightly whether a magnet has a net moment or is an antiferromagnet in 82 of 96, made strong magnets' net moments 14% too large on average, and gave moments to 13 of 22 that have no magnetic order. Its competing phases and elements may have used any of our builds. Put on one zero, their energies agreed within 0.13 meV per atom in nine of ten, but about one magnetic run in fifty ended in another state."}, "notes": ["The moments are spins alone, and a site's is that within a sphere whose radius is about 0.4 of its atom's shortest bond.", "A label such as Ni1 counts that element's sites, in the structure's order.", "The values with spin–orbit coupling rest on a further run, with no atom moved and the spins started along c. All the others leave it out.", "Moments that are too large can reverse the polarisation's sign, as they do in iron.", "In our tests r²SCAN made most magnetic metals' net moments too large, a few by over half. A weak moment can be several times too large, and even a large one may not be real."], "caution": "Some of these results are doubtful; see the notes after them.", "structure": {"cell": {"a": 3.569, "c": 17.721}, "sites": [["Ni", "1a", 0, 0, 0], ["Ni", "2e", 0, 0.5, 0.5], ["Ni", "2g", 0, 0, 0.2056], ["Ni", "2g", 0, 0, 0.402], ["Ni", "4i", 0, 0.5, 0.1085], ["Ni", "4i", 0, 0.5, 0.304], ["Al", "2h", 0.5, 0.5, 0.2062], ["Al", "2h", 0.5, 0.5, 0.4021], ["Sn", "1c", 0.5, 0.5, 0]], "relaxed_in": "r²SCAN", "starting_structure": "a calculated one from the Materials Project"}, "values": {"magnetic_order": "ferromagnetic", "kind_of_order_is_decided_in_this_method": false, "net_moment_μB_per_formula_unit": 3.89, "magnetisation_T": 0.2, "site_moments_μB": {"Ni1": 0.05, "Ni2": 0.35, "Ni3": 0.4, "Ni4": 0.37, "Ni5": 0.24, "Ni6": 0.37, "Al1": -0.03, "Al2": -0.03}, "spin_polarisation_at_fermi_level_percent": -62, "with_spin_orbit": {"sizes_of_spin_moments_μB": {"Ni": {"from": 0.07, "to": 0.41}}, "net_spin_moment_μB_per_formula_unit": 4.0}, "without_it_on_the_same_k_points": {"sizes_of_spin_moments_μB": {"Ni": {"from": 0.07, "to": 0.41}}, "net_spin_moment_μB_per_formula_unit": 4.02}, "list_of_orders": [{"order": "spins opposed in none of the Ni4–Ni6 pairs at 2.49 Å, none of the Ni4–Ni4 pairs at 3.47 Å, none of the Ni3–Ni4 pairs at 3.48 Å and all of the Ni5–Ni5 pairs at 3.85 Å", "energy_meV_per_magnetic_atom": -0.1}, {"order": "parallel spins", "energy_meV_per_magnetic_atom": 0}, {"order": "spins opposed in none of the Ni4–Ni6 pairs at 2.49 Å, all of the Ni4–Ni4 pairs at 3.47 Å, none of the Ni3–Ni4 pairs at 3.48 Å and all of the Ni5–Ni5 pairs at 3.85 Å (0.4 μB on only 6/7 of the Ni)", "energy_meV_per_magnetic_atom": 4.8}]}, "ground_state": {"method": "r²SCAN", "program": "dft", "energy_above_hull_meV_per_atom": 8}, "notes_on_the_results": {"notes": ["By their coarse meshes of k-points, the list's energies can be several meV off.", "The polarisation is averaged over about 0.1 eV, and is negative since it favours the minority spin.", "The magnetic order is undecided, since the lowest states are too close to rank with confidence. One of them has opposed spins and no net moment, and the values are for another. DFT often gives a metal weak moments that the real one lacks, so this one's may not be real.", "This is the lowest state found from 71 collinear starts. The list's distances and energies, per magnetic atom, are from rougher runs with fewer k-points, on the structure relaxed from parallel spins. With the full k-points, and relaxed only where that promised a gain, the best other state lies 0.2 meV per magnetic atom higher. The list leaves out further states, from +5.3 up. The atoms that count as magnetic here are 93% of the Ni."]}}